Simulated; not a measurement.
{"formula": "BaGd2O4", "space_group": "Fd-3m", "property": "band gap and magnetic moments under pressure", "method": {"name": "r²SCAN, from cells of slightly less and more volume with the shape and atoms relaxed, at 0 K", "program": "dft", "known_error": "In our tests of r²SCAN on nine mostly stiff crystals without moments, the gap's dE/d ln V was on average 1.0 eV from the measured one and its dE/dP 7 meV per GPa, though a soft crystal's error per GPa can be many times that, and those tests say nothing of a magnet's slopes."}, "notes": ["The remaining notes are on the crystal's structure and ground state.", "The gap in r²SCAN is typically 20 to 30% too narrow, by our tests.", "r²SCAN can choose the wrong magnetic order, or give one to a crystal that really has none."], "caution": "Some of these results are doubtful; see the notes after them.", "values": {"gap_slope_with_pressure_meV_per_GPa": 18.7, "gap_slope_with_log_volume_eV": -2.01, "least_direct_gap_slope_with_log_volume_eV": null, "log_moment_slope_with_log_volume": 0.02, "hydrostatic_bulk_modulus_GPa": 107}, "structure": {"origin_choice": 2, "cell": {"a": 10.088}, "sites": [["Ba", "8a", 0.125, 0.125, 0.125], ["Gd", "16d", 0.5, 0.5, 0.5], ["O", "32e", 0.2698, 0.2698, 0.2698]], "relaxed_in": "r²SCAN", "starting_structure": "a calculated one from the Open Quantum Materials Database"}, "ground_state": {"method": "r²SCAN", "program": "dft", "energy_above_hull_meV_per_atom": 28, "band_gap_eV": 3.48, "magnetic_order": "antiferromagnetic"}, "notes_on_the_results": {"notes": ["With 2% less and more volume (steps of 0.02 in ln V), and the shape and atoms relaxed, in the same magnetic order, the pressure changes by +2.24 and −2.06 GPa, which is a bulk modulus of 107 GPa.", "The r²SCAN gap changes by +38 meV when squeezed and by −42 meV when stretched, so dE/d ln V is −2.01 eV and dE/dP is 18.7 meV per GPa.", "The least direct gap changes by +37 meV when squeezed and by −46 meV when stretched. Those make no single slope. The squeezed side alone gives a dE/d ln V of −1.84 eV and the stretched side −2.32, and neither counts as a result.", "The integral of the spin density's size, which is 2.01 μB per atom, changes by −0.04% when squeezed and by +0.04% when stretched, so d ln m/d ln V is 0.02.", "The remaining notes are on the crystal's structure and ground state.", "The crystal lies 28 meV per atom above another structure of this formula, one from the Materials Project in space group Pnma."]}, "run_times": {"this_property": ["r²SCAN relaxation in a fixed cell, 7 runs (14 atoms, 6×6×6 k-mesh, spin-polarised): from 18 s (1 step) to 32 s (3 steps) on 16 vCPUs (AMD EPYC), summing to 3.0 min.", "r²SCAN single point with band energies, 3 runs (14 atoms, 6×6×6 k-mesh, bands at 51 k-points, spin-polarised): 18 to 22 s each on 16 vCPUs (AMD EPYC), summing to 61 s.", "Together these used 65 vCPU-minutes."]}}